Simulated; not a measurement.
{"material": "VN on Ge(110)", "family": "metallic compounds on silicon and germanium", "design": {"semiconductor": "Ge", "face": "(110)", "contact": "VN"}, "name": "VN on Ge(110)", "semiconductor": "Ge", "semiconductor_face": "(110)", "contact": "VN", "contact_structure": "rock salt", "contact_space_group": "Fm-3m", "spin": "none, so any magnetic order is left out", "terminating_element": null, "segregated_element": null, "method": "Periodic cells of alternating semiconductor and contact, each with two interfaces and its own orientation of the contact, which takes the strain. The learned potential PET-MAD chose each cell's endings and arrangement. Our DFT code then relaxed all but the semiconductor's middle in r²SCAN (PAW, 480 eV). A barrier joins r²SCAN's Fermi level to the bulk's HSE06 band edges through the electrostatic potential in that middle, with spin–orbit coupling in the valence edge. It and the interface energy are means of the cell's two interfaces. The interface energy is against the bulk semiconductor and a bulk supercell of the strained contact that is free to distort, at the chemical potentials given, which are in the middle of any range that is left free, and against the pure element for any added atoms. That supercell has the area in which the cell was searched, and is at least 8 Å thick. The interface energy with no reservoir has each cell at the potentials that favour it least, of those that the two crystals allow. A relaxation has settled once its forces are under 0.12 eV/Å and the next step promises under 0.03 eV, or once they are under 0.35 eV/Å and two steps have gained under 0.03 eV.", "check_against_measurements": {"summary": "This method failed its comparison with measurements on such contacts. Against published barriers of 12 compound contacts on Si and Ge, half of them sputtered nitrides and most with one reading, it was 0.30 eV off (root mean square). The difference between two contacts was 0.36 eV off, which is worse than the 0.26 eV of predicting none, and had the right sign in only 7 of 18 pairs that differ by 0.2 eV or more. Three of the nitrides, including the worst miss, had an amorphous layer at the interface, which the calculation lacks, but it fails without them too. SiGe and interface energies are unchecked. So these values are this method's, and aren't known to be a real contact's.", "properties": {}}, "known_limit": "In the comparison with measurements, six of the seven contacts on Ge whose electron barriers were calculated under 0.35 eV measure 0.49 to 0.60 eV. So a low calculated electron barrier on Ge, or a high one for holes, is probably not a real contact's.", "notes": ["every interface is clean and at 0 K; the search lets the outer 3 to 4 Å of each crystal mix, which for a reactive metal can take up most or all of the contact, as that may be only 11 Å thick", "the search is short and can miss the lowest arrangement, and the barriers have no image lowering or band bending", "the k-mesh is shifted to leave out the zone's centre, so states at a band's very edge aren't sampled; a negative barrier means that the Fermi level lies in the band, and its size is rough", "VASP supplied the band edges' small steps from the k-mesh to the true extrema, and the spin–orbit shift"], "caution": "Some of these results are doubtful; see the notes after them.", "electron_barrier_eV": 0.76, "hole_barrier_eV": -0.11, "hse06_band_gap_eV": 0.65, "interface_energy_J_per_m2": 1.63, "interface_energy_with_no_reservoir_J_per_m2": 1.93, "values_are": "means over the cells", "cells_without_a_result": 0, "barrier_standard_error_eV": 0.1, "barrier_standard_error_is": "from the 0.14 eV by which such a contact's cells usually scatter", "chemical_potentials_against_the_elements_eV": {"Ge": 0.0, "V": -1.15, "N": -1.15}, "cells": [{"contact_face": "(100)", "contact_strains_percent": [3.8, -2.1], "area_angstrom2": 68.3, "formula": "Ge78N56V56", "electron_barrier_eV": 0.75, "hole_barrier_eV": -0.09, "interface_energy_J_per_m2": 1.55, "k_mesh": [6, 2, 1], "largest_force_eV_per_angstrom": 0.226, "relaxation_settled": false, "thickest_mixed_layer_angstrom": 0.0, "contact_atoms": 112, "contact_atoms_over_3.6_angstrom_from_the_semiconductors": 80, "structure_from_the_learned_potential": {"lattice_angstrom": [[0.0, 5.676, 0.0], [-12.04, 0.0, 0.0], [4.001, -2.856, 41.453]], "species": ["N", "N", "V", "V", "N", "N", "V", "N", "N", "V", "N", "N", "V", "V", "V", "V", "V", "V", "N", "N", "N", "N", "V", "V", "V", "V", "V", "V", "N", "N", "N", "N", "Ge", "Ge", "Ge", "Ge", "Ge", "Ge", "Ge", "Ge", "Ge", "Ge", "Ge", "Ge", "Ge", "Ge", "Ge", "Ge", "Ge", "Ge", "Ge", "Ge", "Ge", "Ge", "Ge", "Ge", "Ge", "Ge", "Ge", "Ge", "Ge", "Ge", "Ge", "Ge", "Ge", "Ge", "Ge", "Ge", "Ge", "Ge", "Ge", "Ge", "Ge", "Ge", "Ge", "Ge", "Ge", "Ge", "Ge", "Ge", "Ge", "Ge", "Ge", "Ge", "Ge", "Ge", "Ge", "Ge", "Ge", "Ge", "Ge", "Ge", "Ge", "Ge", "Ge", "Ge", "Ge", "Ge", "Ge", "Ge", "Ge", "Ge", "Ge", "Ge", "Ge", "Ge", "Ge", "Ge", "Ge", "Ge", "N", "N", "N", "N", "V", "V", "V", "V", "V", "V", "N", "N", "N", "N", "V", "V", "V", "V", "V", "V", "N", "N", "N", "V", "V", "N", "N", "N", "V", "V", "N", "N", "N", "N", "N", "N", "N", "N", "N", "N", "V", "V", "V", "V", "V", "V", "V", "V", "N", "N", "N", "N", "N", "N", "N", "N", "V", "V", "V", "V", "V", "V", "V", "V", "N", "N", "N", "N", "N", "N", "N", "N", "V", "V", "V", "V", "V", "V", "V", "V"], "cartesian_positions_angstrom": [[-2.068, 2.152, -16.673], [-8.002, 4.956, -16.677], [-3.551, 3.75, -16.567], [-6.534, 3.36, -16.563], [-11.118, 4.973, -16.674], [-10.994, 2.133, -16.676], [-0.496, 3.355, -16.566], [-8.103, 2.131, -16.67], [-1.975, 4.977, -16.665], [-9.571, 3.755, -16.566], [-5.092, 4.968, -16.643], [-4.99, 2.142, -16.638], [-6.541, 0.766, -16.516], [-3.541, 0.668, -16.514], [-0.513, 0.799, -16.521], [-9.56, 0.63, -16.514], [-8.024, 2.025, -14.73], [-2.066, 5.086, -14.728], [-9.55, 3.546, -14.726], [-0.523, 3.559, -14.725], [-3.504, 3.579, -14.691], [-6.569, 3.526, -14.691], [-2.014, 2.037, -14.654], [-8.06, 5.072, -14.648], [-10.999, 2.014, -14.66], [-4.825, 5.056, -14.621], [-11.124, 5.091, -14.654], [-5.249, 2.046, -14.621], [-6.543, 0.65, -14.461], [-3.536, 0.783, -14.459], [-0.538, 0.74, -14.472], [-9.542, 0.686, -14.468], [-2.004, 2.899, -12.133], [-8.029, 4.209, -12.13], [-11.981, 4.349, -12.092], [-5.969, 2.766, -12.068], [-10.093, 2.765, -12.081], [-4.068, 4.335, -12.066], [-1.999, 1.474, -10.094], [-8.034, 5.629, -10.09], [-6.029, 1.394, -10.042], [-4.004, 0.035, -10.04], [-10.03, 1.399, -10.05], [-0.004, 0.024, -10.047], [-6.022, 2.828, -8.04], [-10.027, 2.829, -8.043], [-2.007, 2.836, -8.041], [-4.011, 4.271, -8.043], [-0.001, 4.267, -8.045], [-8.024, 4.264, -8.042], [-2.007, 1.419, -6.02], [-10.033, 1.419, -6.02], [-6.02, 1.419, -6.02], [0.0, 0.0, -6.02], [-8.027, 0.0, -6.02], [-4.013, 0.0, -6.02], [0.0, 4.257, -4.013], [-8.027, 4.257, -4.013], [-4.013, 4.257, -4.013], [-10.033, 2.838, -4.013], [-6.02, 2.838, -4.013], [-2.007, 2.838, -4.013], [-10.033, 1.419, -2.007], [-6.02, 1.419, -2.007], [-2.007, 1.419, -2.007], [-8.027, 0.0, -2.007], [-4.013, 0.0, -2.007], [0.0, 0.0, -2.007], [-8.027, 4.257, 0.0], [-4.013, 4.257, 0.0], [0.0, 4.257, 0.0], [-6.02, 2.838, 0.0], [-2.007, 2.838, 0.0], [-10.033, 2.838, 0.0], [-6.02, 1.419, 2.007], [-2.007, 1.419, 2.007], [-10.033, 1.419, 2.007], [-4.013, 0.0, 2.007], [0.0, 0.0, 2.007], [-8.027, 0.0, 2.007], [-4.013, 4.257, 4.013], [0.0, 4.257, 4.013], [-8.027, 4.257, 4.013], [-2.007, 2.838, 4.013], [-10.033, 2.838, 4.013], [-6.02, 2.838, 4.013], [-2.007, 1.419, 6.02], [-10.033, 1.419, 6.02], [-6.02, 1.419, 6.02], [0.0, 0.0, 6.02], [-8.027, 0.0, 6.02], [-4.013, 0.0, 6.02], [-4.014, 4.262, 8.043], [-8.03, 4.262, 8.04], [-0.001, 4.267, 8.043], [-10.038, 2.832, 8.041], [-6.015, 2.824, 8.042], [-2.013, 2.824, 8.043], [-8.036, 0.023, 10.038], [0.003, 0.025, 10.046], [-6.017, 1.39, 10.043], [-2.016, 1.392, 10.046], [-4.017, 5.627, 10.091], [-10.035, 1.467, 10.093], [-0.064, 4.335, 12.078], [-1.954, 2.746, 12.08], [-6.08, 2.762, 12.068], [-7.98, 4.332, 12.07], [-4.006, 4.203, 12.133], [-10.049, 2.883, 12.134], [-5.537, 0.668, 14.448], [-8.548, 0.739, 14.442], [-2.556, 0.661, 14.494], [-11.54, 0.742, 14.495], [-7.117, 5.063, 14.63], [-1.349, 2.091, 14.655], [-6.965, 2.022, 14.635], [-0.702, 4.978, 14.658], [-4.042, 5.063, 14.66], [-10.05, 2.014, 14.657], [-2.57, 3.516, 14.714], [-11.514, 3.562, 14.71], [-8.54, 3.536, 14.702], [-5.547, 3.548, 14.711], [-10.028, 5.054, 14.728], [-4.066, 2.029, 14.738], [-8.509, 0.79, 16.496], [-5.578, 0.614, 16.506], [-11.528, 0.603, 16.57], [-2.558, 0.806, 16.565], [-0.947, 2.11, 16.622], [-1.102, 4.971, 16.614], [-9.961, 4.953, 16.619], [-5.556, 3.758, 16.59], [-8.538, 3.322, 16.573], [-4.125, 2.129, 16.635], [-7.117, 4.95, 16.64], [-6.974, 2.129, 16.643], [-2.51, 3.368, 16.713], [-11.572, 3.706, 16.713], [-3.988, 4.968, 16.676], [-10.1, 2.112, 16.676], [-2.558, 3.556, 18.737], [-11.539, 3.523, 18.744], [-8.575, 3.559, 18.67], [-5.544, 3.516, 18.683], [-2.524, 0.713, 18.67], [-11.579, 0.69, 18.677], [-8.545, 0.706, 18.639], [-5.559, 0.69, 18.642], [-1.021, 4.858, 18.6], [-10.133, 4.95, 18.592], [-7.016, 4.889, 18.724], [-4.126, 4.937, 18.748], [-1.043, 2.201, 18.639], [-9.973, 2.127, 18.774], [-7.109, 2.178, 18.724], [-3.991, 2.15, 18.638], [-0.935, 2.126, 20.693], [-10.171, 2.132, 20.727], [-6.949, 2.116, 20.695], [-4.134, 2.114, 20.677], [-1.114, 4.963, 20.686], [-9.98, 4.964, 20.67], [-7.162, 4.96, 20.696], [-3.932, 4.95, 20.714], [-11.576, 3.729, 20.822], [-8.564, 3.38, 20.722], [-5.543, 3.7, 20.738], [-2.528, 3.36, 20.787], [-11.569, 0.556, 20.788], [-8.575, 0.87, 20.701], [-5.538, 0.527, 20.697], [-2.516, 0.86, 20.755], [-11.598, 0.744, 22.792], [-8.535, 0.679, 22.74], [-5.568, 0.714, 22.74], [-2.535, 0.643, 22.771], [-11.579, 3.523, 22.81], [-8.596, 3.556, 22.772], [-5.521, 3.5, 22.782], [-2.538, 3.55, 22.798], [-10.017, 2.026, 22.687], [-7.146, 2.184, 22.655], [-3.942, 2.059, 22.654], [-1.154, 2.099, 22.68], [-10.14, 5.023, 22.673], [-6.963, 4.89, 22.654], [-4.147, 4.997, 22.67], [-0.933, 4.977, 22.679]]}, "structure_relaxed_in_r2scan": {"lattice_angstrom": [[0.0, 5.676, 0.0], [-12.04, 0.0, 0.0], [4.034, -2.831, 41.354]], "species": ["N", "N", "V", "V", "N", "N", "V", "N", "N", "V", "N", "N", "V", "V", "V", "V", "V", "V", "N", "N", "N", "N", "V", "V", "V", "V", "V", "V", "N", "N", "N", "N", "Ge", "Ge", "Ge", "Ge", "Ge", "Ge", "Ge", "Ge", "Ge", "Ge", "Ge", "Ge", "Ge", "Ge", "Ge", "Ge", "Ge", "Ge", "Ge", "Ge", "Ge", "Ge", "Ge", "Ge", "Ge", "Ge", "Ge", "Ge", "Ge", "Ge", "Ge", "Ge", "Ge", "Ge", "Ge", "Ge", "Ge", "Ge", "Ge", "Ge", "Ge", "Ge", "Ge", "Ge", "Ge", "Ge", "Ge", "Ge", "Ge", "Ge", "Ge", "Ge", "Ge", "Ge", "Ge", "Ge", "Ge", "Ge", "Ge", "Ge", "Ge", "Ge", "Ge", "Ge", "Ge", "Ge", "Ge", "Ge", "Ge", "Ge", "Ge", "Ge", "Ge", "Ge", "Ge", "Ge", "Ge", "Ge", "N", "N", "N", "N", "V", "V", "V", "V", "V", "V", "N", "N", "N", "N", "V", "V", "V", "V", "V", "V", "N", "N", "N", "V", "V", "N", "N", "N", "V", "V", "N", "N", "N", "N", "N", "N", "N", "N", "N", "N", "V", "V", "V", "V", "V", "V", "V", "V", "N", "N", "N", "N", "N", "N", "N", "N", "V", "V", "V", "V", "V", "V", "V", "V", "N", "N", "N", "N", "N", "N", "N", "N", "V", "V", "V", "V", "V", "V", "V", "V"], "cartesian_positions_angstrom": [[-2.004, 2.106, -16.598], [-8.048, 4.983, -16.601], [-3.505, 3.711, -16.56], [-6.532, 3.357, -16.582], [-11.032, 5.004, -16.631], [-11.072, 2.073, -16.625], [-0.339, 3.533, -16.55], [-8.102, 2.152, -16.648], [-1.953, 4.925, -16.655], [-9.724, 3.54, -16.577], [-5.076, 4.96, -16.566], [-4.961, 2.122, -16.575], [-6.542, 0.781, -16.44], [-3.5, 0.627, -16.442], [-0.54, 0.649, -16.461], [-9.528, 0.749, -16.466], [-8.024, 2.006, -14.695], [-2.026, 5.075, -14.691], [-9.536, 3.515, -14.694], [-0.513, 3.565, -14.681], [-3.492, 3.57, -14.679], [-6.559, 3.51, -14.691], [-2.028, 1.994, -14.592], [-8.021, 5.084, -14.601], [-10.833, 2.03, -14.561], [-4.828, 5.072, -14.562], [-11.248, 5.055, -14.562], [-5.224, 2.015, -14.566], [-6.524, 0.616, -14.35], [-3.525, 0.788, -14.349], [-0.518, 0.789, -14.37], [-9.53, 0.618, -14.373], [-2.009, 2.941, -12.117], [-8.03, 4.151, -12.12], [-11.97, 4.343, -12.051], [-5.957, 2.758, -12.044], [-10.105, 2.747, -12.051], [-4.08, 4.333, -12.034], [-2.007, 1.5, -10.081], [-8.028, 5.594, -10.086], [-6.036, 1.387, -10.028], [-4.003, 0.039, -10.027], [-10.017, 1.383, -10.031], [-0.016, 0.037, -10.033], [-6.026, 2.833, -8.033], [-10.03, 2.83, -8.037], [-2.007, 2.843, -8.029], [-4.007, 4.264, -8.034], [-0.006, 4.267, -8.039], [-8.028, 4.253, -8.032], [-2.007, 1.419, -6.02], [-10.033, 1.419, -6.02], [-6.02, 1.419, -6.02], [0.0, 0.0, -6.02], [-8.027, 0.0, -6.02], [-4.013, 0.0, -6.02], [0.0, 4.257, -4.013], [-8.027, 4.257, -4.013], [-4.013, 4.257, -4.013], [-10.033, 2.838, -4.013], [-6.02, 2.838, -4.013], [-2.007, 2.838, -4.013], [-10.033, 1.419, -2.007], [-6.02, 1.419, -2.007], [-2.007, 1.419, -2.007], [-8.027, 0.0, -2.007], [-4.013, 0.0, -2.007], [0.0, 0.0, -2.007], [-8.027, 4.257, 0.0], [-4.013, 4.257, 0.0], [0.0, 4.257, 0.0], [-6.02, 2.838, 0.0], [-2.007, 2.838, 0.0], [-10.033, 2.838, 0.0], [-6.02, 1.419, 2.007], [-2.007, 1.419, 2.007], [-10.033, 1.419, 2.007], [-4.013, 0.0, 2.007], [0.0, 0.0, 2.007], [-8.027, 0.0, 2.007], [-4.013, 4.257, 4.013], [0.0, 4.257, 4.013], [-8.027, 4.257, 4.013], [-2.007, 2.838, 4.013], [-10.033, 2.838, 4.013], [-6.02, 2.838, 4.013], [-2.007, 1.419, 6.02], [-10.033, 1.419, 6.02], [-6.02, 1.419, 6.02], [0.0, 0.0, 6.02], [-8.027, 0.0, 6.02], [-4.013, 0.0, 6.02], [-4.011, 4.264, 8.036], [-8.032, 4.267, 8.036], [0.001, 4.27, 8.04], [-10.034, 2.847, 8.028], [-6.01, 2.84, 8.029], [-2.011, 2.836, 8.033], [-8.037, 0.038, 10.026], [0.011, 0.028, 10.038], [-6.007, 1.392, 10.021], [-2.017, 1.399, 10.031], [-4.009, 5.613, 10.088], [-10.036, 1.493, 10.082], [-0.064, 4.344, 12.067], [-1.937, 2.74, 12.069], [-6.075, 2.765, 12.034], [-7.966, 4.33, 12.036], [-4.001, 4.162, 12.109], [-10.037, 2.925, 12.117], [-5.487, 0.664, 14.439], [-8.543, 0.74, 14.446], [-2.508, 0.665, 14.461], [-11.518, 0.739, 14.464], [-7.274, 5.018, 14.604], [-1.295, 2.102, 14.622], [-6.746, 2.084, 14.6], [-0.7, 4.991, 14.613], [-3.991, 5.091, 14.625], [-10.032, 1.984, 14.629], [-2.512, 3.543, 14.69], [-11.522, 3.54, 14.686], [-8.517, 3.511, 14.661], [-5.498, 3.568, 14.655], [-10.033, 4.988, 14.747], [-3.995, 2.082, 14.742], [-8.474, 0.872, 16.547], [-5.554, 0.533, 16.532], [-11.53, 0.571, 16.569], [-2.498, 0.822, 16.565], [-0.896, 2.119, 16.628], [-1.094, 4.962, 16.623], [-9.911, 4.964, 16.594], [-5.526, 3.762, 16.578], [-8.492, 3.306, 16.585], [-4.102, 2.114, 16.59], [-7.121, 4.944, 16.609], [-6.898, 2.133, 16.608], [-2.48, 3.362, 16.68], [-11.546, 3.739, 16.66], [-3.939, 4.973, 16.645], [-10.09, 2.111, 16.642], [-2.506, 3.59, 18.718], [-11.526, 3.512, 18.702], [-8.528, 3.514, 18.629], [-5.488, 3.564, 18.63], [-2.498, 0.715, 18.657], [-11.543, 0.688, 18.656], [-8.549, 0.699, 18.616], [-5.474, 0.728, 18.611], [-0.946, 4.912, 18.62], [-10.105, 4.931, 18.507], [-6.954, 5.003, 18.658], [-4.071, 5.002, 18.786], [-1.071, 2.153, 18.607], [-10.025, 2.11, 18.756], [-7.049, 2.057, 18.673], [-3.9, 2.176, 18.51], [-0.886, 2.127, 20.654], [-10.15, 2.115, 20.675], [-6.897, 2.122, 20.633], [-4.106, 2.135, 20.616], [-1.102, 4.967, 20.66], [-9.93, 4.947, 20.609], [-7.131, 4.966, 20.625], [-3.874, 4.97, 20.698], [-11.549, 3.743, 20.755], [-8.533, 3.354, 20.64], [-5.493, 3.738, 20.651], [-2.493, 3.343, 20.78], [-11.534, 0.484, 20.759], [-8.524, 0.888, 20.667], [-5.503, 0.525, 20.687], [-2.495, 0.942, 20.766], [-11.544, 0.741, 22.733], [-8.538, 0.655, 22.699], [-5.484, 0.727, 22.7], [-2.482, 0.699, 22.73], [-11.518, 3.502, 22.79], [-8.526, 3.568, 22.721], [-5.525, 3.52, 22.722], [-2.477, 3.596, 22.801], [-9.876, 2.129, 22.569], [-7.107, 2.105, 22.569], [-3.904, 2.165, 22.624], [-1.054, 2.17, 22.651], [-10.162, 4.95, 22.608], [-6.955, 4.988, 22.57], [-4.068, 4.87, 22.604], [-0.898, 4.947, 22.64]]}}, {"contact_face": "(110)", "contact_strains_percent": [-2.1, -2.1], "area_angstrom2": 45.6, "formula": "Ge56N35V32", "electron_barrier_eV": 0.77, "hole_barrier_eV": -0.12, "interface_energy_J_per_m2": 1.71, "rough_electron_barriers_at_the_semiconductors_upper_and_lower_faces_from_the_field_in_its_middle_eV": [0.87, 0.67], "k_mesh": [4, 4, 1], "largest_force_eV_per_angstrom": 0.091, "relaxation_settled": true, "thickest_mixed_layer_angstrom": 0.0, "contact_atoms": 67, "contact_atoms_over_3.6_angstrom_from_the_semiconductors": 48, "structure_from_the_learned_potential": {"lattice_angstrom": [[4.013, 5.676, 0.0], [-4.013, 5.676, 0.0], [2.046, -0.213, 41.845]], "species": ["V", "V", "N", "N", "N", "N", "V", "V", "N", "N", "V", "N", "N", "V", "V", "V", "V", "V", "N", "N", "N", "N", "Ge", "Ge", "Ge", "Ge", "Ge", "Ge", "Ge", "Ge", "Ge", "Ge", "Ge", "Ge", "Ge", "Ge", "Ge", "Ge", "Ge", "Ge", "Ge", "Ge", "Ge", "Ge", "Ge", "Ge", "Ge", "Ge", "Ge", "Ge", "Ge", "Ge", "Ge", "Ge", "Ge", "Ge", "Ge", "Ge", "Ge", "Ge", "Ge", "Ge", "Ge", "Ge", "Ge", "Ge", "Ge", "Ge", "Ge", "Ge", "Ge", "Ge", "Ge", "Ge", "Ge", "Ge", "Ge", "Ge", "N", "N", "N", "V", "V", "V", "V", "N", "N", "N", "N", "V", "V", "V", "V", "N", "N", "V", "V", "N", "N", "N", "N", "N", "N", "V", "V", "V", "V", "N", "N", "N", "N", "V", "V", "V", "V", "N", "N", "N", "N", "V", "V", "V", "V"], "cartesian_positions_angstrom": [[0.008, 4.554, -19.059], [0.011, 10.228, -19.058], [2.005, 4.657, -19.058], [-2.008, 4.657, -19.053], [-1.997, 7.536, -18.882], [2.016, 7.533, -18.883], [0.016, 1.959, -18.963], [0.016, 7.634, -18.963], [0.004, 6.022, -17.607], [0.004, 0.346, -17.607], [2.008, 5.984, -17.497], [-0.001, 8.888, -17.504], [-0.001, 3.212, -17.505], [-2.005, 5.986, -17.491], [1.999, 2.982, -17.144], [-2.014, 2.982, -17.143], [0.0, 4.662, -16.342], [-0.001, 10.337, -16.342], [2.01, 4.608, -16.142], [-2.004, 4.608, -16.141], [-2.007, 7.433, -15.939], [2.006, 7.434, -15.938], [-2.003, 6.973, -14.061], [2.01, 6.973, -14.062], [0.003, 5.582, -13.995], [0.003, 11.258, -13.995], [-2.004, 8.542, -12.13], [2.008, 8.541, -12.13], [0.003, 4.257, -11.994], [0.003, 9.933, -11.994], [2.009, 7.102, -10.104], [-2.003, 7.103, -10.105], [0.003, 11.352, -10.01], [0.002, 5.676, -10.01], [2.009, 8.498, -8.056], [-2.005, 8.497, -8.056], [0.002, 9.926, -8.016], [0.003, 4.25, -8.016], [-2.007, 7.095, -6.02], [2.007, 7.095, -6.02], [-4.013, 5.676, -6.02], [0.0, 5.676, -6.02], [0.0, 9.932, -4.013], [0.0, 4.257, -4.013], [-2.007, 8.514, -4.013], [-2.007, 2.838, -4.013], [-2.007, 7.095, -2.007], [2.007, 7.095, -2.007], [-4.013, 5.676, -2.007], [0.0, 5.676, -2.007], [0.0, 9.932, 0.0], [0.0, 4.257, 0.0], [-2.007, 8.514, 0.0], [-2.007, 2.838, 0.0], [-2.007, 7.095, 2.007], [2.007, 7.095, 2.007], [-4.013, 5.676, 2.007], [0.0, 5.676, 2.007], [0.0, 9.932, 4.013], [0.0, 4.257, 4.013], [-2.007, 8.514, 4.013], [-2.007, 2.838, 4.013], [-2.007, 7.095, 6.02], [2.007, 7.095, 6.02], [-4.013, 5.676, 6.02], [0.0, 5.676, 6.02], [-2.0, 2.846, 8.013], [1.997, 2.846, 8.013], [-0.002, 9.947, 8.068], [-0.001, 4.292, 8.075], [2.015, 7.104, 10.005], [-2.021, 7.107, 10.007], [-0.001, 0.02, 10.1], [-0.003, 5.698, 10.137], [-1.866, 2.846, 11.961], [1.857, 2.85, 11.963], [-0.004, 9.717, 11.988], [-0.005, 4.453, 12.284], [0.002, 10.168, 13.86], [0.008, 7.261, 13.982], [0.006, 1.596, 14.03], [-1.993, 7.286, 14.182], [2.002, 7.288, 14.185], [0.006, 0.012, 15.116], [-0.005, 8.728, 15.298], [1.979, 3.045, 15.312], [-1.972, 3.044, 15.317], [-1.993, 5.862, 15.458], [2.01, 5.865, 15.461], [0.004, 6.074, 15.501], [0.003, 2.866, 15.547], [2.004, 4.3, 16.764], [-1.973, 4.3, 16.765], [0.011, 10.157, 16.805], [0.012, 4.478, 16.811], [-1.984, 7.346, 16.856], [2.01, 7.347, 16.86], [0.011, 7.326, 16.95], [0.011, 1.653, 16.988], [2.007, 5.836, 18.268], [-1.989, 3.051, 18.409], [-2.001, 5.837, 18.267], [2.026, 3.051, 18.409], [0.014, 3.226, 18.394], [-0.008, 5.779, 18.451], [0.013, 8.902, 18.381], [-0.006, 0.12, 18.415], [0.034, 7.314, 19.808], [0.034, 10.161, 19.969], [0.034, 1.641, 19.81], [0.034, 4.488, 19.997], [-1.965, 4.544, 19.815], [-1.961, 7.114, 19.835], [2.048, 4.545, 19.814], [2.058, 7.114, 19.834], [2.037, 2.983, 21.26], [2.027, 5.883, 21.402], [-1.977, 2.983, 21.26], [-1.988, 5.882, 21.403], [0.007, 0.353, 21.401], [0.02, 2.952, 21.454], [0.006, 6.031, 21.405], [0.02, 8.629, 21.449]]}, "structure_relaxed_in_r2scan": {"lattice_angstrom": [[4.013, 5.676, 0.0], [-4.013, 5.676, 0.0], [2.0, -0.321, 41.721]], "species": ["V", "V", "N", "N", "N", "N", "V", "V", "N", "N", "V", "N", "N", "V", "V", "V", "V", "V", "N", "N", "N", "N", "Ge", "Ge", "Ge", "Ge", "Ge", "Ge", "Ge", "Ge", "Ge", "Ge", "Ge", "Ge", "Ge", "Ge", "Ge", "Ge", "Ge", "Ge", "Ge", "Ge", "Ge", "Ge", "Ge", "Ge", "Ge", "Ge", "Ge", "Ge", "Ge", "Ge", "Ge", "Ge", "Ge", "Ge", "Ge", "Ge", "Ge", "Ge", "Ge", "Ge", "Ge", "Ge", "Ge", "Ge", "Ge", "Ge", "Ge", "Ge", "Ge", "Ge", "Ge", "Ge", "Ge", "Ge", "Ge", "Ge", "N", "N", "N", "V", "V", "V", "V", "N", "N", "N", "N", "V", "V", "V", "V", "N", "N", "V", "V", "N", "N", "N", "N", "N", "N", "V", "V", "V", "V", "N", "N", "N", "N", "V", "V", "V", "V", "N", "N", "N", "N", "V", "V", "V", "V"], "cartesian_positions_angstrom": [[0.001, 4.565, -19.007], [0.009, 10.241, -19.007], [2.009, 4.637, -19.001], [-2.005, 4.635, -18.993], [-2.003, 7.527, -18.798], [2.01, 7.525, -18.787], [0.002, 1.985, -18.94], [0.006, 7.66, -18.94], [0.002, 6.038, -17.548], [0.004, 0.363, -17.548], [2.008, 5.896, -17.524], [0.003, 8.913, -17.455], [0.002, 3.237, -17.454], [-2.006, 5.897, -17.513], [2.008, 2.946, -17.047], [-2.005, 2.946, -17.039], [0.013, 4.673, -16.283], [-0.009, 10.349, -16.284], [2.008, 4.596, -16.081], [-2.005, 4.596, -16.092], [-2.005, 7.437, -15.861], [2.008, 7.437, -15.855], [-2.006, 6.96, -14.001], [2.007, 6.959, -13.996], [-0.0, 5.582, -13.93], [0.001, 11.258, -13.93], [-2.006, 8.535, -12.086], [2.007, 8.534, -12.084], [-0.0, 4.241, -11.942], [0.001, 9.917, -11.942], [2.007, 7.102, -10.071], [-2.006, 7.101, -10.073], [-0.0, 11.355, -9.991], [0.001, 5.679, -9.991], [2.007, 8.506, -8.039], [-2.006, 8.506, -8.04], [0.001, 9.933, -8.008], [-0.0, 4.257, -8.008], [-2.007, 7.095, -6.02], [2.007, 7.095, -6.02], [-4.013, 5.676, -6.02], [0.0, 5.676, -6.02], [0.0, 9.932, -4.013], [0.0, 4.257, -4.013], [-2.007, 8.514, -4.013], [-2.007, 2.838, -4.013], [-2.007, 7.095, -2.007], [2.007, 7.095, -2.007], [-4.013, 5.676, -2.007], [0.0, 5.676, -2.007], [0.0, 9.932, 0.0], [0.0, 4.257, 0.0], [-2.007, 8.514, 0.0], [-2.007, 2.838, 0.0], [-2.007, 7.095, 2.007], [2.007, 7.095, 2.007], [-4.013, 5.676, 2.007], [0.0, 5.676, 2.007], [0.0, 9.932, 4.013], [0.0, 4.257, 4.013], [-2.007, 8.514, 4.013], [-2.007, 2.838, 4.013], [-2.007, 7.095, 6.02], [2.007, 7.095, 6.02], [-4.013, 5.676, 6.02], [0.0, 5.676, 6.02], [-2.002, 2.85, 7.993], [2.001, 2.85, 7.994], [-0.001, 9.936, 8.045], [-0.0, 4.28, 8.072], [2.006, 7.078, 9.938], [-2.007, 7.078, 9.939], [-0.001, 0.02, 10.048], [-0.001, 5.678, 10.137], [-1.912, 2.823, 11.894], [1.91, 2.822, 11.894], [-0.001, 9.721, 11.905], [-0.001, 4.358, 12.271], [-0.001, 10.097, 13.781], [-0.002, 7.189, 13.835], [-0.002, 1.508, 13.98], [-1.934, 7.233, 14.069], [1.93, 7.233, 14.07], [-0.002, -0.098, 15.008], [-0.001, 8.548, 15.301], [1.99, 3.006, 15.173], [-1.993, 3.007, 15.173], [-2.015, 5.823, 15.359], [2.011, 5.823, 15.359], [-0.002, 5.886, 15.368], [-0.002, 2.815, 15.378], [1.996, 4.26, 16.618], [-1.999, 4.26, 16.619], [-0.002, 10.074, 16.681], [-0.002, 4.376, 16.74], [-2.006, 7.336, 16.746], [2.001, 7.336, 16.746], [-0.002, 7.212, 16.85], [-0.002, 1.576, 16.86], [2.004, 5.762, 18.141], [-2.01, 2.986, 18.319], [-2.007, 5.762, 18.141], [2.005, 2.986, 18.319], [-0.003, 3.095, 18.275], [-0.003, 5.674, 18.347], [-0.003, 8.816, 18.26], [-0.003, -0.023, 18.326], [-0.003, 7.207, 19.718], [-0.004, 10.044, 19.888], [-0.003, 1.52, 19.716], [-0.004, 4.371, 19.904], [-1.995, 4.508, 19.719], [-2.006, 6.974, 19.739], [1.993, 4.508, 19.719], [2.007, 6.974, 19.739], [2.002, 2.882, 21.165], [2.006, 5.786, 21.349], [-2.01, 2.882, 21.165], [-2.007, 5.786, 21.349], [-0.005, 0.236, 21.358], [-0.004, 2.83, 21.392], [-0.005, 5.91, 21.352], [-0.005, 8.505, 21.381]]}}], "notes_on_the_results": {"notes": ["the relaxation of cell 1 stopped before it had settled, so those values aren't a fully relaxed interface's", "at this strain the contact's ideal crystal is unstable, and distorts in the cell as it does in the bulk; the interface energy is rough, since a thin film needn't distort just as that bulk does, and each 0.03 eV an atom between them is worth about 0.4 J/m², or 23% of the interface energy", "at hole barriers under 0.02 eV the Fermi level is inside r²SCAN's own valence band, whose holes may hold the barrier up", "the search could add or remove atoms at the chemical potentials given, as if from a reservoir, and the interface energy includes what that gained; had the two crystals been their only source, with pure elements left over, the same cells would give 1.93 J/m², or less if those elements reacted in turn"]}, "run_times": ["structure search with the learned potential PET-MAD, 3 runs (123 to 190 atoms): 816 to 1,039 s each on 16 vCPUs (AMD EPYC).", "r²SCAN relaxation in our DFT code, 2 runs (123 to 190 atoms): 518 to 1,348 s each on 16 vCPUs (Intel Xeon).", "r²SCAN single point in our DFT code (190 atoms): 2,365 s on 16 vCPUs (Intel Xeon).", "r²SCAN single point in our DFT code (123 atoms): 185 s on 16 vCPUs (AMD EPYC).", "relaxation of the strained bulk contact with the learned potential PET-MAD, 2 runs (2 atoms): 14 s each on 4 vCPUs (AMD EPYC).", "relaxations of a shaken bulk supercell with the learned potential PET-MAD, 2 runs (48 to 64 atoms): 53 to 67 s each on 16 vCPUs (AMD EPYC).", "r²SCAN relaxation of a bulk supercell of the contact in our DFT code, 2 runs (48 to 64 atoms): 265 to 291 s each on 16 vCPUs (Intel Xeon).", "r²SCAN single point of a bulk supercell of the contact in our DFT code, 4 runs (48 to 64 atoms): 36 to 101 s each on 16 vCPUs (AMD EPYC, Intel Xeon).", "r²SCAN single points of the bulk references in our DFT code (2 atoms): 15 s on 16 vCPUs (Intel Xeon)."]}